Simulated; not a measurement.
{"property": "capture of carriers at a defect's level", "host": "wurtzite GaN", "formula": "GaN", "space_group": "P6_3mc", "defect": "P on a site of N next to an interstitial Ga", "symbol": "P_N–Ga_i", "level": "(+2/+1)", "series": ["Capture at the levels of P_N–Ga_i in wurtzite GaN", "Capture at the (+2/+1) level of P_N in wurtzite GaN, alone and with a neighbouring defect", "Capture at the (+2/+1) level of Ga_i in wurtzite GaN, alone and with a neighbouring defect"], "method": "Every value is calculated by DFT, and not measured, in our plane-wave PAW DFT code. Each is under its method's name: the screened hybrid HSE06; DD-r²SCAN, which is r²SCAN with a share of 1/ε∞ = 0.184 of unscreened exact exchange; the middle-range hybrid HISS; or plain r²SCAN, whose gap is too narrow. The cell has 156 sites, on r²SCAN's lattice, with one mean-value k-point and smooth cutoffs centred on 480 eV (HSE06 and HISS) and 510 eV (DD-r²SCAN and r²SCAN). Each charge's start came from a search of many sites, shapes and spins in r²SCAN and HSE06, on an earlier build. HSE06 relaxed those starts. To find two states that a downhill path joins, one charge's structure is then given the other charge and relaxed. Each method relaxed both states at those spins, and followed each along the line through the minima, with closed shells kept unpolarised. Lower electronic states were searched for at both minima's structures, and not at the other points. The points take a looser SCF tolerance than the default, which moved a test's energy by under 0.2 meV. Where the carrier leaves its orbital on the defect, the difference of the two curves is extended as a straight line. Levels have Kumagai and Oba's correction (Phys. Rev. B 89, 195205), and count from that method's own band edges. The ions beyond the cell are added, as a second vibration that a point charge displaces, to the relaxation energies, Huang–Rhys factors, light, barriers and cross-sections. Cross-sections follow Alkauskas, Yan and Van de Walle (Phys. Rev. B 90, 075202), on each method's anharmonic curves. All take HSE06's electron–phonon coupling with the bands within 26 meV of the edge, uncorrected for the cell's charge, and a point charge's Sommerfeld factor at HSE06's harmonic mean mass. That analysis is by our own code. There is no spin–orbit coupling, dispersion term, vibrational entropy or narrowing of the gap by vibrations.", "lab_check": {"result": "This kind missed most of the marks that were set before it was compared with measurements. Only its levels passed. The figures are HSE06's, mostly for Si, Ge and GaN, and no gate oxide or silicon nitride was checked.", "levels": "Passed in HSE06 and DD-r²SCAN, and missed in the other two. 55 of 57 were found, and missed by 0.13 eV on average (10% of the gap), and by up to 0.67. DD-r²SCAN's missed by 0.13, HISS's by 0.18 and r²SCAN's by 0.28. Differences within a host missed by 0.14 eV, which is 90% of their mean size, though those over 0.2 eV had the right sign in 93% of pairs. The only three in oxides (Ga₂O₃ and ZnO) were all about 0.4 eV too shallow (34 to 71% of their depth). HSE06's gaps of GaN and AlN are 8% too narrow, and the other hybrids' 5 to 16% too wide. Oxides' gaps may be further off.", "relaxation_energies": "Missed. 20 were too large by 0.17 eV on average (53% of the measured mean), as an offset and not a factor, and the other hybrids' were larger still. In GaN about 0.07 eV of that comes from how the measured ones are defined. Changes within a host were good to 28%, and those over 0.1 eV had the right sign in 96% of pairs. Ten phonon energies were 37% too low, largely as they leave out the ions beyond the cell.", "light": "Missed. All 16 energies were too low, by 0.45 eV on average (17%; DD-r²SCAN's missed by 12% and HISS's by 11%) and by up to 1.3 in ZnO, though changes over 0.2 eV within a host all had the right sign. Ten widths in GaN were within 11% on average, but their order was unreliable.", "cross_sections": "Missed badly. 30 of 44 got a value. The 16 that release under three times their relaxation energy were off by a median factor of 10, and by up to 10⁵. The other 14 were off by a median factor of about 6,000, and by up to 10¹⁰ or more, nearly all too low, as were all 7 at attractive centres.", "barriers": "Missed. The cross-sections' own had a value for only 11, which missed by 0.02 eV on average, or as much as their size. Of the 16 classical barriers on the curves, 8 were under 0.1 eV, and the rest were 0.12 to 2.3 eV. So a high barrier or a small cross-section here doesn't show that the real capture is slow."}, "known_error": "A random sample, of 69 levels of 25 defects, was repeated in HSE06 in a cell about twice as large, at one k-point. In gaps over 2 eV the levels moved by 0.3% of the gap on average, the relaxation energies by 1.5% of their mean and the barriers by 5% of theirs. In narrower gaps those were 1.3%, 7% and 27%, the last mostly in a few cases. Cross-sections typically moved under twofold, but at worst by over 10⁵ (in Ge). By the later, fuller set of those repeats, about one in nine distances between the minima, and one in seven Huang–Rhys factors, moved by 10% or more. Searching 26 crossings in all coordinates changed their barriers by about 20% of their mean, and lowered 5 by over 0.1 eV. In a small cell, VASP's HSE06 repeated 172 sums of the two relaxation energies to 0.3% of their mean in the wider gaps, and to 0.5% in the narrower. In one more it ended in another electronic state, and was 55% higher. A barrier that rests on an extended curve is rough. Searching 61 defects again, with three times the random moves, found a lower state at 7 of their 183 stable charges (4%).", "definitions": "Q is the mass-weighted distance along the straight line from the higher charge's minimum (x = 0) to the lower's (x = 1). A charge's relaxation energy is its energy at the other's structure above its own minimum. Its phonon energy is from the cell's curvature along Q about that minimum, and its Huang–Rhys factor counts the phonons in its relaxation. A barrier on the curves is the least classical energy at which the two states meet, with the carrier at its band's edge. Tunnelling or a crossing off the line can make a real activation energy far lower, and a repulsive centre's field adds to it. Marcus's is (released − λ)²/4λ, for the mean relaxation energy λ, where the two are within twofold. A capture is inverted if it releases more than the final charge's relaxation energy. Light's energies are vertical ones, between the level and that band's edge. They're given where they lie in the gap and both charges keep the carrier on the defect, and don't show that it glows. A width is at half height, for a Gaussian. It takes one vibration along the line for all those in the cell, and so is narrower than they would give wherever soft and stiff ones both take part. A cross-section is for direct capture by many phonons alone, into one final structure, and is the coefficient over √(3kT/m), with the density-of-states mass. It leaves out capture through excited or hydrogen-like states, other vibrations, Auger capture and light, so a real one can be far larger. The carrier is taken to be in its band, though many oxides trap holes by themselves. A host's atom between the sites, with an empty site beside it, has sometimes just swung aside by about 1 Å, with its bonds whole. A small v is a vacancy.", "notes_with_values_in_HSE06_unless_they_name_another_method": ["Some of these results are doubtful; see the notes after them."], "band_gap_eV": {"HSE06": 3.21, "DD-r²SCAN": 3.69, "HISS": 4.06, "r²SCAN": 2.36}, "level_above_valence_band_eV": {"HSE06": 1.87, "DD-r²SCAN": 2.1, "HISS": 2.21, "r²SCAN": 1.34}, "distance_between_the_minima_u½Å": {"HSE06": 4.14, "DD-r²SCAN": 4.03, "HISS": 3.74, "r²SCAN": 4.45}, "longest_move_of_an_atom_Å": {"HSE06": 0.46, "DD-r²SCAN": 0.45, "HISS": 0.41, "r²SCAN": 0.49}, "part_of_each_relaxation_energy_from_ions_beyond_the_cell_eV": 0.14, "states": [{"charge": 2, "net_spin_μB": 1, "structure_in_HSE06": "One Ga lies between the sites, with 2 N at 1.89 to 2.02 Å, 1 P at 2.26 Å and 5 Ga at 2.40 to 2.67 Å. One P lies on a 4-fold site of N, with 5 Ga at 2.24 to 2.32 Å. Those two atoms are 2.26 Å apart. Of the host's other atoms, these have drawn apart: Ga–N from 1.95 to 2.81 Å.", "relaxation_energy_eV": {"HSE06": 0.88, "DD-r²SCAN": 0.9, "HISS": 0.95, "r²SCAN": 0.8}, "phonon_energy_meV": {"HSE06": 18, "DD-r²SCAN": 19, "HISS": 20, "r²SCAN": 16}, "Huang_Rhys_factor": {"HSE06": 43.0, "DD-r²SCAN": 42.0, "HISS": 41.0, "r²SCAN": 44.0}}, {"charge": 1, "net_spin_μB": 0, "structure_in_HSE06": "One Ga lies between the sites, with 2 N at 1.89 to 2.17 Å, 4 Ga at 2.25 to 2.62 Å and 1 P at 2.32 Å. One P lies on a 4-fold site of N, with 5 Ga at 2.24 to 2.32 Å. Those two atoms are 2.32 Å apart. Of the host's other atoms, these have drawn apart: Ga–N from 1.95 to 3.28 Å.", "relaxation_energy_eV": {"HSE06": 0.85, "DD-r²SCAN": 0.87, "HISS": 0.94, "r²SCAN": 0.77}, "phonon_energy_meV": {"HSE06": 22, "DD-r²SCAN": 22, "HISS": 25, "r²SCAN": 20}, "Huang_Rhys_factor": {"HSE06": 34.0, "DD-r²SCAN": 34.0, "HISS": 34.0, "r²SCAN": 33.0}}], "electron_capture": {"reaction": "P_N–Ga_i(+2) + e⁻ → P_N–Ga_i(+1)", "centre": "attractive", "energy_released_eV": {"HSE06": 1.35, "DD-r²SCAN": 1.59, "HISS": 1.85, "r²SCAN": 1.02}, "barrier_on_the_curves_eV": {"r²SCAN": 0.04}, "Marcus's_barrier_eV": {"HSE06": 0.07, "DD-r²SCAN": 0.14, "HISS": 0.22, "r²SCAN": 0.02}, "emitted_light_eV": {"HSE06": 0.5, "DD-r²SCAN": 0.72, "HISS": 0.91, "r²SCAN": 0.25}, "its_width_at_0_K_eV": {"HSE06": 0.35, "DD-r²SCAN": 0.36, "HISS": 0.38}, "absorbed_light_that_frees_the_carrier_eV": {"HSE06": 2.23, "DD-r²SCAN": 2.48, "HISS": 2.8, "r²SCAN": 1.82}, "doubts_on_the_cross_section": "A value over 2.1e-13 cm² passes what s-wave scattering allows at 300 K, so it only shows that the capture is very fast.", "direct_multiphonon_cross_section_at_300_K_cm²": {"HSE06": 8.4e-14, "DD-r²SCAN": 5.3e-15, "HISS": 6.1e-16, "r²SCAN": 7.6e-13}, "its_range_among_the_hybrids_in_decades": 2.1, "in_HSE06": {"coupling_eV_per_u½Å": 0.064, "coupling_taken_at": "P_N–Ga_i(+1)", "Sommerfeld_factor_at_300_K": 15.0, "coefficient_at_300_K_cm³_per_s": 2.2e-06, "cross_section_cm²": {"150 K": 7.9e-14, "450 K": 9.8e-14}, "its_activation_energy_near_300_K_eV": 0.01}}, "hole_capture": {"reaction": "P_N–Ga_i(+1) + h⁺ → P_N–Ga_i(+2)", "centre": "repulsive", "energy_released_eV": {"HSE06": 1.87, "DD-r²SCAN": 2.1, "HISS": 2.21, "r²SCAN": 1.34}, "Marcus's_barrier_eV": {"HSE06": 0.29, "DD-r²SCAN": 0.42, "HISS": 0.42, "r²SCAN": 0.1}, "emitted_light_eV": {"HSE06": 0.99, "DD-r²SCAN": 1.21, "HISS": 1.26, "r²SCAN": 0.54}, "its_width_at_0_K_eV": {"HSE06": 0.39, "DD-r²SCAN": 0.39, "HISS": 0.41, "r²SCAN": 0.36}, "absorbed_light_that_frees_the_carrier_eV": {"HSE06": 2.72, "DD-r²SCAN": 2.98, "HISS": 3.15, "r²SCAN": 2.11}, "doubts_on_the_cross_section": "With the coupling at P_N–Ga_i(+1) instead, HSE06 gives 1.1e-21 cm².", "direct_multiphonon_cross_section_at_300_K_cm²": {"HSE06": 1.4e-20, "DD-r²SCAN": 4.1e-22, "HISS": 2.7e-22, "r²SCAN": 3.8e-18}, "its_range_among_the_hybrids_in_decades": 1.7, "in_HSE06": {"coupling_eV_per_u½Å": 0.014, "coupling_taken_at": "P_N–Ga_i(+2)", "Sommerfeld_factor_at_300_K": 0.0056, "coefficient_at_300_K_cm³_per_s": 1.4e-13, "cross_section_cm²": {"150 K": 4.4e-22, "450 K": 1.3e-19}, "its_activation_energy_near_300_K_eV": 0.14}}, "agreement_between_methods": {"the_level_lies": {"in the gap's upper half": "HSE06, DD-r²SCAN, HISS and r²SCAN"}, "the_lower_barrier_on_the_curves_is": {"the electron's": "HSE06, DD-r²SCAN, HISS and r²SCAN"}, "the_electron's_capture_is": {"inverted": "HSE06, DD-r²SCAN, HISS and r²SCAN"}, "the_hole's_capture_is": {"inverted": "HSE06, DD-r²SCAN, HISS and r²SCAN"}, "range_of_λ_among_the_hybrids_as_percent_of_its_mean": 9}, "atoms_in_HSE06": {"orbital_that_takes_the_carrier": "By Löwdin's projections at x = 0.5 and one k-point, which can make like atoms differ, it has 28% on Ga1 (mostly s), 14% on N1 (mostly p), 11% on N3 (mostly p), 9% on Ga6 (mostly p) and 8% on N4 (mostly p), and 5% on the half of the atoms that is furthest from the defect.", "bonds_and_near_distances_that_change_most_Å_from_+2_to_+1": ["N2–Ga1 2.018 → 2.172", "Ga4–Ga1 2.668 → 2.816", "Ga6–Ga1 2.400 → 2.254", "Ga8–Ga1 2.478 → 2.623", "Ga5–Ga1 2.577 → 2.498", "Ga9–N3 1.969 → 1.903"], "columns": "atom | place at x = 0, in Å from the defect's middle | move to x = 1, in Å | moments at x = 0 and 1, in μB | Bader charges likewise", "nearest_atoms": ["Ga1 | -0.97 -0.46 -0.35 | -0.22 0.18 0.10 | 0.26 0.00 | 1.02 0.74", "P1 | 0.97 0.46 0.35 | -0.04 0.00 -0.02 | 0.06 0.00 | -1.18 -1.20", "N1 | -2.33 0.35 0.67 | 0.02 0.00 0.46 | 0.11 0.00 | -1.67 -1.71", "N2 | -0.76 -2.34 0.35 | -0.02 0.01 0.00 | 0.04 0.00 | -1.69 -1.69", "Ga2 | 2.80 1.49 1.14 | -0.03 -0.02 -0.01 | 0.03 0.00 | 1.56 1.55", "Ga3 | 0.97 -1.68 1.14 | -0.04 0.02 -0.03 | 0.01 0.00 | 1.53 1.52", "Ga4 | 0.96 0.42 -1.96 | -0.03 0.01 0.00 | 0.03 0.00 | 1.55 1.56", "Ga5 | -0.86 1.55 1.26 | 0.05 0.04 0.10 | 0.01 0.00 | 1.53 1.52", "Ga6 | -2.31 0.42 -2.14 | 0.08 -0.07 -0.01 | 0.06 0.00 | 1.55 1.41", "Ga7 | -2.48 -1.56 1.25 | 0.02 -0.06 0.07 | 0.00 0.00 | 1.65 1.65", "Ga8 | -0.68 -2.46 -1.79 | -0.04 0.07 0.06 | 0.03 0.00 | 1.64 1.66", "N3 | -2.32 -1.52 -2.36 | -0.01 -0.07 -0.12 | 0.11 0.00 | -1.65 -1.68", "N4 | -0.67 1.39 -2.41 | 0.04 0.03 -0.10 | 0.07 0.00 | -1.66 -1.68", "Ga9 | -2.29 -1.50 -4.33 | 0.00 -0.02 -0.06 | 0.01 0.00 | 1.69 1.70"]}, "curves_in_HSE06": {"columns": "x | Q in u½Å | the cell's energy in eV above its own minimum, of P_N–Ga_i(+2) | of P_N–Ga_i(+1). Brackets mark a point that the curve leaves out, as one charge's electrons are changing their state there or before it, and a dash one that wasn't obtained.", "points": ["-1.63 | -6.76 | 2.648 | (4.104)", "-1.28 | -5.32 | 1.449 | (2.874)", "-0.92 | -3.82 | 0.662 | 2.008", "-0.46 | -1.90 | 0.142 | 1.267", "0.00 | 0.00 | 0.000 | 0.706", "0.25 | 1.03 | 0.041 | 0.435", "0.50 | 2.07 | 0.171 | 0.210", "0.75 | 3.10 | 0.400 | 0.056", "1.00 | 4.14 | 0.737 | 0.000", "1.40 | 5.79 | 1.524 | 0.173", "1.73 | 7.16 | 2.435 | 0.643", "2.03 | 8.41 | (3.548) | 1.465", "2.30 | 9.52 | (4.891) | 2.692"]}, "host_crystal": {"primitive_cell_Å": ["3.1839 0.0000 0.0000", "-1.5920 2.7574 0.0000", "0.0000 0.0000 5.1846"], "supercell_matrix": [[3, -1, 1], [-2, -3, 2], [1, -2, -2]], "nearest_image_Å": 12.6, "means_over_directions_in_r²SCAN": {"optical_permittivity": 5.43, "static_permittivity": 9.95, "mean_longitudinal_optical_phonon_meV": 91}, "masses_of_one_band_and_valley_in_HSE06": {"electron": {"density_of_states": 0.2, "harmonic_mean": 0.2}, "hole": {"density_of_states": 1.4, "harmonic_mean": 0.51}}}, "notes_on_the_results": {"notes_with_values_in_HSE06_unless_they_name_another_method": ["P_N–Ga_i(+2) is never the lowest charge (a negative U), by at least 0.12 eV: +3 and +1 are equal at 1.99 eV from the valence band's edge."]}, "run_times": ["HSE06 relaxation and search for lower electronic states in our DFT code, 3 runs (157 atoms): 22 to 28 s each on one H100.", "HSE06 in our DFT code: both charges' relaxations, the points of both curves, and the searches for lower electronic states (157 atoms): 166 s on one H100.", "HSE06 relaxation of the perfect supercell, and band edges in the primitive cell, in our DFT code (156 atoms): 19 s on one H200.", "HSE06 electron–phonon couplings with the band edges in our DFT code (157 atoms): 112 s on one H100.", "DD-r²SCAN in our DFT code: both charges' relaxations, the points of both curves, and the searches for lower electronic states (157 atoms): 207 s on one H100.", "DD-r²SCAN relaxation of the perfect supercell, and band edges in the primitive cell, in our DFT code (156 atoms): 17 s on one H200.", "HISS in our DFT code: both charges' relaxations, the points of both curves, and the searches for lower electronic states (157 atoms): 215 s on one H100.", "HISS relaxation of the perfect supercell, and band edges in the primitive cell, in our DFT code (156 atoms): 28 s on one H200.", "r²SCAN in our DFT code: both charges' relaxations, the points of both curves, and the searches for lower electronic states (157 atoms): 886 s on 32 vCPUs (AMD EPYC 9755).", "r²SCAN relaxation of the perfect supercell, and band edges in the primitive cell, in our DFT code (156 atoms): 12 s on one H200."]}